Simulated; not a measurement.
{"formula": "Zr5Ge3", "space_group": "P6_3/mcm", "property": "barrier to an atom's migration", "of": {"atom": "Zr", "mechanism": "vacancy", "path": "the easiest"}, "method": {"name": "r²SCAN in a supercell, on paths from nudged elastic bands in the learned potential PET-MAD", "program": "The DFT code, with UPET 0.3.1 and ASE 3.30 for the paths", "known_error": ""}, "notes": ["The barrier is the least energy, above the lowest form of one isolated vacancy, at which the hops that were found join into an endless path. The energy to make the vacancy, its binding to other defects, and zero-point motion are left out.", "The supercell has 48 atoms and repeats every 9.8 Å, with the crystal's lattice held. The vacancy is neutral, since the crystal is a metal.", "The potential's own figures and the size corrections come from structures that the learned potential PET-MAD relaxed and DFT didn't. The potential was trained on r²SCAN.", "Only hops between Zr's own sites were tried, though in an alloy a path through another element's may be lower.", "Each energy has its own size correction, for the strain between the defect and its periodic copies, which the potential finds in a cell of 288 atoms.", "An element's sites are numbered in the order in which the structure lists them.", "The search follows a limited number of forms and hops, and can miss a lower path.", "Fixed settings of the search for hops, unless a run says otherwise: BFGS relaxes the defect's forms to 0.015 eV/Å or for 150 steps, whichever comes first. Each hop is first relaxed halfway along, in up to 5 of the roomiest ways past the atoms in between. Only hops that may bear on a barrier, and a few more, get a band, by one of those ways. Another way gets one only if its middle lies below that band's top, so a lower way can be missed. A band starts with 5 to 9 images between its ends, and has springs of 1 eV/Å² and the improved tangent. FIRE moves it to 0.3 eV/Å or for 25 steps, and then, with its top image climbing and looser limits for the others, to 0.04 eV/Å or for 80 steps. A band that passes a resting place is split there. A top image that hasn't settled is then moved on its own, by BFGS. A hop is given up if its ends relax to other places, if over 0.12 eV/Å is left on its top image, or if an atom jumps over 2.2 Å between images. In a larger cell BFGS relaxes each form and saddle to 0.01 eV/Å or for 110 steps, with a saddle kept from moving along its unstable mode, or along its band if none is found. It counts as lost there if its fastest atom's distance to one of its 4 nearest neighbours changes by over 0.3 Å. Any band still running 120 minutes into the search is stopped, and so is any relaxation at 180 minutes.", "Fixed settings of the denser bands in PET-MAD: up to 12 hops that still have no saddle, and may decide the easiest path or the barrier that was asked for, get such bands from two starts, and keep the lower. Those have 7 to 35 images between their ends, whatever number the run has set, and springs of 5 eV/Å². FIRE moves them whole for up to 250 steps, and only then do their top images climb, by BFGS. They are given up 220 minutes into the search, and in this potential the search's other two limits on time are 180 minutes longer than usual.", "Fixed settings of DFT's correction of a hop: it takes up to 10 quasi-Newton steps, which start from the potential's force constants and move no atom over 0.2 Å. They end once the next is predicted to change the energy by under 0.02 eV, or 0.06 after the last that is allowed, and that change is added. A saddle whose first forces reach 0.15 eV/Å (rms) is also tested by a step off it, if any step is left."], "structure": {"cell": {"a": 8.081, "c": 5.617}, "sites": [["Zr", "4d", "1/3", "2/3", 0], ["Zr", "6g", 0.2544, 0, 0.25], ["Ge", "6g", 0.6125, 0, 0.25]], "relaxed_in": "r²SCAN", "starting_structure": "a calculated one from the Materials Project"}, "values": {"barrier_eV": 1.69, "path_crosses_the_crystal": "along c", "hops_calculated_in_DFT": [{"between": "Zr1 and Zr1", "length_Å": 2.81, "direction": "along c", "saddle_above_the_lowest_form_eV": 1.69}], "neighbours_of_the_moving_atom": {"at_the_limiting_saddle": "3 Ge at 2.65 Å and 3 Zr at 3.15 Å", "nearest_other_atom_there": "Ge at 3.69 Å", "nearest_Ge_there_had_they_not_moved": "2.50 Å", "nearest_Ge_when_it_is_on_its_lattice_site": "6 at 2.87 Å"}, "size_correction_in_the_barrier_eV": -0.03, "by_the_learned_potential_alone": {"barrier_eV": 1.34, "energies_along_the_limiting_hop_without_size_correction_eV": [0.01, 0.42, 1.1, 1.36, 1.02, 0.35, 0.0], "limiting_hop_bows_by_Å": 0.0}}, "ground_state": {"method": "r²SCAN", "program": "dft", "energy_above_hull_meV_per_atom": 0, "magnetic_order": "none"}, "notes_on_the_results": {"notes": ["As the potential relaxes it, without DFT, the vacancy is lowest at Zr1. It is 0.82 eV higher at Zr2.", "On the potential's vacancy and saddle, r²SCAN found forces of 0.10 eV/Å (rms). Relaxing them in r²SCAN moved atoms by up to 0.04 Å. That took 1 step for the vacancy and 1 step for the saddle.", "Of 6 candidate hops, the potential has a finished band for 4. The search dropped 1 of the 6 beforehand, for lying over about 5 eV halfway or for sliding to another resting place. With no correction for the cell's size, it has the limiting hop's top at 1.36 eV. The lowest hops that this calculation left to the potential are one from Zr2 to Zr2, of 3.48 Å along ⟨102⟩, with its top at 2.91 eV; one from Zr2 to Zr2, of 3.56 Å along ⟨1 −1 0⟩, at 2.95 eV; one from Zr1 to Zr2, of 3.37 Å, at 3.05 eV. Those with no finished band include one from Zr1 to Zr1, of 4.67 Å along ⟨1 −1 0⟩, whose roughly relaxed middle lies at 4.83 eV.", "No barrier is given for all three directions, since the lowest path that was found between Zr's own sites needs a hop of 3.37 Å, while Ge's lie 2.76 Å from them, so that a cycle of jumps through those, which isn't tried, may be lower.", "In the supercell the potential has 1.36 eV for the saddle that limits its own easiest path, and on the same structures, with no atom moved, a second potential, PET-OMat, has 1.64 eV."]}, "run_times": {"this_property": ["The learned potential PET-MAD, relaxations and nudged elastic bands for a vacancy's hops, then single points of the smaller cell in PET-OMat (47 atoms, at least 4 paths, minima and saddles relaxed again with 287 atoms): 91 s on 16 vCPUs (Intel Xeon).", "The learned potential PET-MAD, finite-difference Hessian to precondition DFT's steps, 2 runs (47 atoms): 44 to 47 s each on 4 vCPUs (AMD EPYC).", "r²SCAN single point, 4 runs (47 atoms, 54 k-points): 44 to 50 s each on 16 vCPUs (AMD EPYC), summing to 3.1 min.", "Together these used 80 vCPU-minutes."]}}